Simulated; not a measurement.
{"formula": "KLi2PS4", "space_group": "I-42m", "property": "refractive index and optical absorption", "method": {"name": "r²SCAN by independent particles, moved to HSE06's gap, without excitons, local fields, phonons or spin–orbit coupling", "program": "dft", "known_error": "In our tests on 54 crystals with direct gaps over 1.2 eV, it missed the refractive index measured below the gap by 3% on average, while Abbe numbers were about a quarter too high, and absorption near the edge was often only half the measured."}, "notes": ["The onsets share the error of HSE06's gap. In our tests on 150 semiconductors to which it gave 1 to 4 eV, HSE06 missed the measured gap by 0.3 eV on average, and was up to about 1 eV too narrow in ionic ones.", "Coordinates of k are in the reciprocal axes of the conventional cell.", "The remaining notes are on the crystal's structure and ground state.", "The gap in r²SCAN is typically 20 to 30% too narrow, by our tests."], "values": {"refractive_index_at_long_wavelengths": 2.02, "electronic_permittivity": 4.07, "refractive_index_at_589_nm": 2.08, "refractive_index_at_589_nm_by_polarisation": {"across c": 2.09, "along c": 2.06}, "birefringence_at_long_wavelengths": 0.023, "birefringence_at_589_nm": 0.025, "abbe_number": 24, "onset_of_direct_absorption_at_1_per_μm_eV": 4.4, "onset_above_band_gap_eV": 0.87, "onset_of_direct_absorption_at_10_per_μm_eV": 5.25, "direct_absorption_at_589_nm_per_μm": 0, "efficiency_of_an_ideal_solar_cell_0.5_μm_thick_by_direct_absorption_percent": 0.1}, "structure": {"cell": {"a": 6.496, "c": 8.127}, "sites": [["K", "2a", 0, 0, 0], ["Li", "4d", 0, 0.5, 0.25], ["P", "2b", 0, 0, 0.5], ["S", "8i", 0.1833, 0.1833, 0.3557]], "relaxed_in": "r²SCAN", "starting_structure": "a calculated one, made by putting other elements into a structure from the Materials Project or the Crystallography Open Database and relaxing it with the learned potential PET-OMat"}, "ground_state": {"method": "r²SCAN", "program": "dft", "energy_above_hull_meV_per_atom": 0, "magnetic_order": "none"}, "notes_on_the_results": {"notes": ["Every transition is moved up by 0.71 eV, which makes the least direct gap 3.53 eV, as in HSE06. That is also its band gap.", "The transition across r²SCAN's least direct gap, at the zone-boundary point k = (0, 0, 1), is weak: its Kane energy 2|p|²/m is 0.02 eV, as a mean over polarisations (0.03 across c and 0.00 along c). That is summed over the 3 transitions within about 0.03 eV of the lowest. The first transition at that point whose mean Kane energy is 1 eV or more lies 1.76 eV higher.", "Direct absorption that is under 1 per μm, but can still matter in a thick piece, begins at the least direct gap of 3.53 eV.", "Some polarisation reaches 1 per μm at 4.24 eV, and at 4.47 eV all of them do, a spread of 0.23 eV. By axis, it is first reached at 4.47 eV across c and 4.24 eV along c.", "Up to 11 eV, the mean ε₂, smoothed by 0.1 eV, has 5 peaks, of which the lowest in energy and the most prominent are 6.5 at 6.0 eV, 7.2 at 6.9 eV, 7.5 at 8.8 eV and 7.1 at 9.6 eV."]}, "run_times": {"this_property": ["HSE06 single point with band energies (8 atoms, 75 k-points, bands at 5 k-points): 11 s on 16 vCPUs (AMD EPYC).", "r²SCAN single point with independent-particle optics (8 atoms, 5×5×5 k-mesh, 55 bands, k·p interpolation between the k-points): 17 s on 4 vCPUs (AMD EPYC).", "r²SCAN single point with independent-particle optics (8 atoms, 5×5×5 k-mesh, 1 k-point for the optics, 16 empty bands): 7 s on 4 vCPUs (AMD EPYC).", "Together these used 4.5 vCPU-minutes."]}}